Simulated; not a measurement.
{"formula": "Y3MnAu5", "space_group": "R-3", "property": "Bader charges", "method": {"name": "r²SCAN, with Bader's analysis of the density", "program": "our DFT code", "known_error": "In our tests on over 100 crystals, our DFT code's and VASP's mean charges of an element differed by 0.01 e in the median, and by about 0.3 e at most, in perchlorates, where our DFT code's match a calculation with all the electrons."}, "notes": ["Sites are numbered by element in the order of the structure's list, and are given only where an element's atoms differ by 0.05 e or more.", "A Bader charge is not an oxidation state: in a salt it's usually smaller, and in an alloy it also counts how the atoms share the space.", "Our own script averages the atoms' charges, and gives any maximum of the density on a bond between two like atoms of a non-metal or metalloid to those atoms.", "Electrons between the atoms, as in an electride, count as an atom's unless the density has a maximum there.", "The values leave out spin–orbit coupling.", "The remaining notes are on the crystal's structure and ground state.", "r²SCAN can give a metal moments that are too large, or that the real one lacks, and can choose the wrong order."], "caution": "The crystal's structure or ground state is in some doubt; see the notes after the results.", "structure": {"cell": {"a": 8.513, "c": 18.156}, "sites": [["Y", "18f", 0.0104, 0.289, 0.0987], ["Mn", "6c", 0, 0, 0.3462], ["Au", "3a", 0, 0, 0], ["Au", "3b", 0, 0, 0.5], ["Au", "6c", 0, 0, 0.1992], ["Au", "18f", 0.004, 0.3863, 0.9367]], "relaxed_in": "r²SCAN", "starting_structure": "a measured one from the Crystallography Open Database"}, "values": {"mean_charges_e": {"Y": 1.82, "Mn": 0.87, "Au": -1.26}, "charges_of_unlike_sites_e": {"Au1": -1.27, "Au2": -1.11, "Au3": -1.28, "Au4": -1.28}, "mean_basin_volumes_Å3": {"Y": 14.8, "Mn": 12.8, "Au": 26.5}}, "ground_state": {"method": "r²SCAN", "program": "our DFT code", "energy_above_hull_meV_per_atom": 16, "magnetic_order": "antiferromagnetic", "kind_of_order_is_decided_in_this_method": false}, "notes_on_the_results": {"notes": ["The remaining notes are on the crystal's structure and ground state.", "The magnetic order is undecided, since the lowest states are too close to rank with confidence."]}, "run_times": {"this_property": ["Our DFT code, r²SCAN single point with Bader charges (36 atoms, 200 k-points, spin-polarised): 4.3 min on 16 vCPUs (AMD EPYC)."]}}